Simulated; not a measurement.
{"formula": "MgTi4S8", "space_group": "R-3m", "property": "band gap", "method": {"name": "HSE06, without phonons or spin–orbit coupling", "program": "dft", "known_error": "In our tests HSE06 left no gap in two magnets that are measured to have one of about 1 eV or more."}, "notes": ["The calculation keeps the crystal's symmetry, so it could miss a gap that needs orbitals or charges to order, or atoms to pair.", "The remaining notes are on the crystal's structure and ground state.", "Without a U, r²SCAN can turn an insulating sulfide or selenide with moments into a metal, as r²SCAN did GaV₄S₈ in our tests, though most such metals had no gap in HSE06 either.", "r²SCAN can give a metal moments that are too large, or that the real one lacks, and can choose the wrong order."], "caution": "Some of these results are doubtful; see the notes after them.", "values": {"band_gap_eV": 0.0, "sizes_of_the_largest_moments_within_atomic_spheres_μB": {"Ti": 0.71}}, "structure": {"cell": {"a": 6.849, "c": 18.491}, "sites": [["Mg", "3a", 0, 0, 0], ["Ti", "3b", 0, 0, 0.5], ["Ti", "9d", 0.5, 0, 0.5], ["S", "6c", 0, 0, 0.2425], ["S", "18h", 0.1664, 0.8336, 0.5782]], "relaxed_in": "r²SCAN", "starting_structure": "a calculated one from the Materials Project"}, "ground_state": {"method": "r²SCAN", "program": "dft", "energy_above_hull_meV_per_atom": 12, "band_gap_eV": 0.0, "magnetic_order": "ferromagnetic"}, "notes_on_the_results": {"notes": ["It isn't counted as a half-metal in HSE06: the minority spin has a gap of 0.94 eV, but the Fermi level lies at or beyond its upper edge.", "HSE06's state is the lower of two that were found with the d or f orbitals filled differently, by 3 meV per atom.", "HSE06's run for the gap ends with other moments than the ground state's: the net moment per formula unit goes from 0.90 to 2.00 μB and the moment on one Ti goes from 0.10 to 0.62 μB.", "The remaining notes are on the crystal's structure and ground state.", "Another structure of this formula, one from Alexandria in space group C2/m, lies 10 meV per atom below the crystal."]}, "run_times": {"this_property": ["HSE06 single point with band energies, 2 runs (13 atoms, 4×4×4 k-mesh, bands at 8 k-points, spin-polarised): 60 to 73 s each on 16 vCPUs (AMD EPYC).", "PBEsol+U single point, 7 runs (13 atoms, 16 k-points, spin-polarised): 13 s to 2.0 min each on 4 vCPUs, summing to 6.7 min.", "PBEsol+U search for the lowest filling of the orbitals (13 atoms, 16 k-points, spin-polarised, light settings): 4.2 min on 4 vCPUs (Intel Xeon).", "PBEsol+U single point, 3 runs (13 atoms, 16 k-points, spin-polarised): 8 to 13 s each on 4 vCPUs (Intel Xeon), summing to 33 s.", "Together these used 81 vCPU-minutes."]}}